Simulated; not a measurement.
{"formula": "YbRh3C", "space_group": "Pm-3m", "property": "plasma frequency and Fermi velocity", "method": {"name": "r²SCAN", "program": "The DFT code and BoltzTraP2 26.3.1", "known_error": "In our tests on 28 metals, its plasma frequencies missed the measured ones by 13% in the median and were mostly too high, most of all in the magnets Fe and FeSn, at 1.7 and 2.6 times the measured."}, "notes": ["BoltzTraP2 interpolated the bands from 150 irreducible k-points. The sums over the Fermi surface are at 300 K, without spin–orbit coupling, averaged over magnetic domains. The plasma frequency is Drude's, unscreened. All electrons are taken to have one mean free path λ, which isn't calculated. Correlations that make electrons heavier are left out.", "These are the figures of the magnetic order that is given, and can change much with that order.", "The remaining notes are on the crystal's structure and ground state.", "r²SCAN binds trivalent Yb too weakly, by about 0.6 eV for each Yb atom beyond its usual error, and divalent YbCl₂ by 0.4, in our tests against measurement. It also puts Yb's filled 4f levels too high, which narrows the gap of a compound of divalent Yb or closes it.", "r²SCAN can give a metal moments that are too large, or that the real one lacks, and can choose the wrong order."], "caution": "The crystal's structure or ground state is in some doubt; see the notes after the results.", "values": {"plasma_frequency_eV": 2.27, "rms_fermi_velocity_1e5_m_per_s": 1.27, "resistivity_times_mean_free_path_1e-16_ohm_m2": 16.4}, "structure": {"cell": {"a": 4.132}, "sites": [["Yb", "1a", 0, 0, 0], ["Rh", "3c", 0, 0.5, 0.5], ["C", "1b", 0.5, 0.5, 0.5]], "relaxed_in": "r²SCAN", "starting_structure": "a calculated one from the Materials Project"}, "ground_state": {"method": "r²SCAN", "program": "dft", "energy_above_hull_meV_per_atom": 0, "magnetic_order": "antiferromagnetic", "kind_of_order_is_decided_in_this_method": false}, "notes_on_the_results": {"notes": ["The remaining notes are on the crystal's structure and ground state.", "The magnetic order is undecided, since the states that were compared may fill their orbitals differently."]}, "run_times": {"this_property": ["r²SCAN single point with band energies, 3 runs (10 atoms, 576 k-points, spin-polarised): from 65 s (bands at 150 k-points) to 88 s (bands at 320 k-points) on 16 vCPUs (AMD EPYC), summing to 3.7 min.", "BoltzTraP2, band interpolation and Boltzmann transport, 2 runs (10 atoms, 16 bands): 4 s (64 irreducible k-points) and 5 s (150 irreducible k-points) on 4 vCPUs (AMD EPYC).", "Together these used 60 vCPU-minutes."]}}